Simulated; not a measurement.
{"formula": "C13H12N4O7", "space_group": "P-1", "property": "refractive index and optical absorption", "method": {"name": "r²SCAN+rVV10 by independent particles, moved to HSE06's gap, without excitons, local fields, phonons or spin–orbit coupling", "program": "dft", "known_error": "In our tests on three crystals of molecules or rare-gas atoms the refractive index was 6 to 9% too high, partly because their relaxed cells are denser than the measured ones."}, "notes": ["Local fields, which are strong in a molecule or a molecular ion, would lower the index most along its bonds, and can halve the birefringence, though they hardly changed a carbonate's.", "The onsets rest on HSE06's gap, which is too narrow in such crystals, and leave out excitons, which lower a real edge and so take back much of that error, or reverse it. In our two tests, that gap lay 0.3 and 0.4 eV above the measured edge of absorption.", "Coordinates of k are in the reciprocal axes of the conventional cell.", "The remaining notes are on the crystal's structure and ground state.", "In a crystal of molecules, the gap in r²SCAN+rVV10 was typically 35 to 45% narrower than by G₀W₀ in our tests."], "structure": {"cell": {"a": 5.727, "b": 7.978, "c": 15.172, "alpha": 86.52, "beta": 85.6, "gamma": 79.99}, "sites": [["C", "2i", 0.0255, 0.242, 0.4205], ["C", "2i", 0.0362, 0.3272, 0.9221], ["C", "2i", 0.0688, 0.2851, 0.5105], ["C", "2i", 0.0648, 0.8434, 0.7478], ["C", "2i", 0.1174, 0.2461, 0.2608], ["C", "2i", 0.1416, 0.7593, 0.1031], ["C", "2i", 0.1564, 0.771, 0.1922], ["C", "2i", 0.1705, 0.2965, 0.3456], ["C", "2i", 0.1527, 0.8493, 0.5889], ["C", "2i", 0.1726, 0.3727, 0.7704], ["C", "2i", 0.1897, 0.3931, 0.8612], ["C", "2i", 0.1975, 0.8902, 0.6733], ["C", "2i", 0.3054, 0.8322, 0.0355], ["H", "2i", 0.0227, 0.7184, 0.3191], ["H", "2i", 0.0546, 0.3392, 0.9919], ["H", "2i", 0.1027, 0.8764, 0.8126], ["H", "2i", 0.2057, 0.9275, -0.0086], ["H", "2i", 0.258, 0.8871, 0.5311], ["H", "2i", 0.2875, 0.8317, 0.22], ["H", "2i", 0.3051, 0.4042, 0.6421], ["H", "2i", 0.3273, 0.4578, 0.8807], ["H", "2i", 0.3112, 0.3927, 0.4517], ["H", "2i", 0.4062, 0.7341, -0.0062], ["H", "2i", 0.431, 0.894, 0.0667], ["H", "2i", 0.4454, 0.4938, 0.7198], ["O", "2i", 0.0493, 0.7576, 0.4237], ["O", "2i", 0.2196, 0.2168, 0.1127], ["O", "2i", 0.2412, 0.3735, 0.5166], ["O", "2i", 0.3334, 0.3809, 0.357], ["O", "2i", 0.4012, 0.3791, 0.182], ["O", "2i", 0.4297, 1.0093, 0.7603], ["O", "2i", 0.5061, 0.965, 0.3823], ["N", "2i", -0.0045, 0.2947, 0.7479], ["N", "2i", 0.2542, 0.2835, 0.1805], ["N", "2i", 0.3206, 0.4246, 0.7065], ["N", "2i", 0.3852, 0.984, 0.6841]], "relaxed_in": "r²SCAN+rVV10", "starting_structure": "a measured one from the Crystallography Open Database"}, "values": {"refractive_index_at_long_wavelengths": 1.86, "electronic_permittivity": 3.45, "refractive_index_at_589_nm": 1.97, "refractive_index_at_589_nm_by_polarisation": {"at 43° from b": 1.5, "at 10° from c": 2.06, "at 33° from a": 2.27}, "birefringence_at_long_wavelengths": 0.617, "birefringence_at_589_nm": 0.773, "abbe_number": 7.6, "onset_of_direct_absorption_at_1_per_μm_eV": 2.92, "onset_above_band_gap_eV": 0.07, "onset_of_direct_absorption_at_10_per_μm_eV": 3.21, "direct_absorption_at_589_nm_per_μm": 0, "efficiency_of_an_ideal_solar_cell_0.5_μm_thick_by_direct_absorption_percent": 5.3}, "ground_state": {"method": "r²SCAN+rVV10", "program": "dft", "energy_above_hull_meV_per_atom": 355, "magnetic_order": "none"}, "notes_on_the_results": {"notes": ["Every transition is moved up by 0.81 eV, which makes the least direct gap 2.92 eV, as in HSE06. The band gap in HSE06 is 2.85 eV, and without phonons nothing is absorbed between the two.", "The transition across r²SCAN+rVV10's least direct gap, at the zone-boundary point k = (0.5, 0.5, 0), is forbidden or nearly so: its Kane energy 2|p|²/m is under 0.01 eV. The first transition at that point whose mean Kane energy is 1 eV or more lies 1.17 eV higher.", "Some polarisation reaches 1 per μm at 2.92 eV, and at 3.01 eV all of them do, a spread of 0.08 eV. The first polarisation lies at 15° from b and the last at 22° from c, 80° apart.", "Up to 10 eV, the mean ε₂, smoothed by 0.1 eV, has 6 peaks, of which the lowest in energy and the most prominent are 3.6 at 3.4 eV, 2.3 at 4.3 eV, 5.3 at 5.6 eV and 1.3 at 7.6 eV.", "Sunlight (AM1.5G) offers 2.7 mA/cm² above the band gap of 2.85 eV, of which a film 500 nm thick on a mirror, with no reflection at its front, absorbs 2.3 by direct transitions. With only the radiative loss of a perfect absorber with that gap, a film's efficiency would be 5.3%."]}, "run_times": {"this_property": ["HSE06 single point with band energies (72 atoms, 18 k-points, bands at 6 k-points): 98 s on 32 vCPUs (Intel Xeon).", "r²SCAN+rVV10 single point with independent-particle optics (72 atoms, 30 k-points, 294 bands, k·p interpolation between the k-points): 91 s on 16 vCPUs (Intel Xeon).", "r²SCAN+rVV10 single point with independent-particle optics (72 atoms, 30 k-points, 1 k-point for the optics, 92 empty bands): 69 s on 16 vCPUs (Intel Xeon).", "Together these used 95 vCPU-minutes."]}}